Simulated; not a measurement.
{"material": "amorphous Fe₆₈B₂₆Ta₆", "nominal_atomic_percent": {"B": 26.0, "Fe": 68.0, "Ta": 6.0}, "how_its_cells_were_made": "The learned potential PET-OMat-S 1.0 cooled 4 melts of about 100 atoms (starting temperature 2500 to 2700 K) at 69 to 74 K/ps, with its pressure corrected to DFT's, to 45% of their starting temperature, and then to 300 K in a few ps. VASP, in r²SCAN at one k-point, with collinear spin from a ferromagnetic start, then relaxed each glass's atoms and volume at 0 K. So fast a quench leaves more disorder than a real glass has, and the composition may really crystallise or unmix.", "cell": "Number 4 of 4. One cell's values scatter about the glass's.", "atoms_in_the_cell": {"B": 26, "Fe": 68, "Ta": 6}, "structure": {"method": "A learned potential's quench, relaxed in r²SCAN by VASP.", "cubic_cell_side_angstrom": 10.18, "positions_angstrom": {"B": [[2.5, 7.84, 3.53], [8.21, 9.72, 9.4], [0.74, 5.07, 3.68], [7.0, 1.75, 4.6], [5.12, 5.32, 4.81], [7.24, 4.49, 9.25], [7.93, 4.33, 6.38], [6.52, 9.34, 9.02], [2.53, 4.68, 6.82], [4.31, 6.29, 10.07], [5.51, 8.77, 4.03], [4.5, 2.84, 7.71], [2.71, 1.16, 9.96], [4.14, 1.72, 6.37], [5.24, 7.9, 5.52], [8.51, 7.07, 4.31], [0.73, 6.79, 1.04], [9.36, 7.7, 1.11], [1.51, 9.18, 4.32], [9.3, 10.06, 8.04], [2.12, 4.14, 3.06], [5.2, 9.0, 2.19], [5.37, 2.54, 0.96], [9.09, 7.18, 5.99], [1.48, 8.34, 8.4], [4.2, 7.05, 8.54]], "Fe": [[0.6, 4.58, 1.36], [2.69, 9.26, 9.99], [1.46, 0.35, 8.33], [7.87, 5.7, 0.82], [5.03, 8.48, 10.09], [6.16, 6.32, 8.9], [8.77, 2.77, 5.31], [9.75, 2.23, 1.36], [7.64, 7.88, 10.04], [1.09, 8.56, 2.07], [6.91, 6.23, 5.88], [10.03, 1.68, 7.24], [3.26, 8.6, 7.65], [7.53, 3.1, 0.7], [8.67, 1.29, 3.29], [2.21, 2.54, 1.58], [6.04, 4.45, 7.37], [1.21, 3.86, 5.43], [9.47, 9.17, 3.87], [9.52, 6.32, 2.62], [1.03, 0.47, 0.63], [4.1, 3.75, 5.8], [4.06, 0.89, 1.61], [3.89, 4.84, 8.42], [4.9, 1.72, 4.33], [7.25, 0.61, 7.86], [10.16, 4.1, 7.33], [3.49, 7.83, 1.64], [3.77, 2.82, 9.87], [7.32, 8.5, 5.27], [6.47, 2.54, 2.69], [9.05, 9.86, 1.42], [8.22, 0.45, 5.73], [0.38, 2.97, 3.42], [6.51, 0.13, 3.36], [9.09, 1.39, 9.47], [1.6, 4.72, 9.0], [4.55, 7.02, 3.72], [3.09, 4.84, 0.84], [2.8, 5.54, 4.72], [2.26, 6.94, 9.7], [5.33, 10.04, 5.83], [1.09, 2.55, 9.51], [0.67, 7.14, 4.45], [8.53, 4.06, 2.74], [8.18, 8.24, 7.65], [4.34, 6.32, 6.54], [2.4, 2.6, 7.38], [2.7, 2.33, 4.22], [5.6, 6.62, 1.48], [9.87, 6.37, 9.55], [3.59, 9.67, 3.57], [6.87, 5.71, 3.41], [8.04, 3.04, 7.99], [9.35, 4.05, 9.7], [2.73, 0.3, 5.93], [1.12, 0.65, 2.91], [9.21, 5.21, 5.01], [5.56, 4.58, 0.37], [6.03, 2.62, 9.09], [8.34, 5.76, 7.84], [5.71, 8.26, 7.49], [2.04, 6.18, 2.49], [6.18, 2.14, 6.49], [10.16, 8.81, 9.6], [6.61, 3.83, 4.8], [2.95, 8.04, 5.47], [0.52, 1.15, 5.07]], "Ta": [[6.64, 0.48, 0.71], [1.14, 6.49, 7.01], [4.49, 0.55, 8.44], [7.4, 8.07, 2.46], [0.38, 9.08, 6.41], [4.45, 4.07, 2.91]]}}, "density": {"method": "The volume that VASP's r²SCAN gave after the learned potential's quench.", "known_error": "Against 31 measured amorphous metals it was 3% high on average, and its root-mean-square error in a change was 9%.", "g_per_cm3": 8.13}}